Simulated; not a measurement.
{"formula": "V2RuRh3", "space_group": "P2/m", "property": "Mössbauer parameters", "of": {"nucleus": "99Ru"}, "method": {"name": "r²SCAN", "program": "dft", "known_error": "In our tests its isomer shifts missed 11 measured ones by 0.06 mm/s on average, of a range of 1.9."}, "notes": ["The parameters are for atoms at rest. Velocities are for the γ ray of 89.4 keV. The coupling is eQVzz, for the excited level's tabulated quadrupole moment Q of +231 mb (Stone, IAEA, INDC(NDS)-0833, 2021).", "The hyperfine field rests on the calculated magnetic order, leaves out its orbital and dipolar parts, which can be as large, and isn't given as a value. In our tests on two oxides, with parallel spins, it was 0.9 and 2.9 times the measured one.", "The isomer shift is against Ru metal, from the density at the nucleus by a straight line that is fitted to the measured shifts of 11 sites. Four of those are complex ions, which we calculated in salts of our own choice. We haven't compared this nucleus's calculated couplings with measured ones.", "The gradients are those of the magnetic state, whose order, uneven filling of the orbitals or slight distortion can give a site a gradient or an asymmetry that the structure's symmetry forbids."], "caution": "The crystal's structure or ground state is in some doubt; see the notes after the results.", "structure": {"cell": {"a": 4.649, "b": 2.692, "c": 6.616, "beta": 102.56}, "sites": [["V", "2m", 0.223, 0, 0.6682], ["Ru", "1a", 0, 0, 0], ["Rh", "1e", 0.5, 0.5, 0], ["Rh", "2n", 0.2685, 0.5, 0.3387]], "relaxed_in": "r²SCAN", "starting_structure": "a calculated one from the Alexandria database"}, "values": {"sites": {"Ru": {"isomer_shift_mm_per_s": 0.0, "quadrupole_coupling_mm_per_s": -0.24, "Vzz_1e21_V_per_m2": -3.16, "asymmetry": 0.54, "Vzz_axis": "at 87° to its shortest bond (to V)", "contact_hyperfine_field_T": null}}}, "ground_state": {"method": "r²SCAN", "program": "dft", "energy_above_hull_meV_per_atom": 68, "magnetic_order": "antiferromagnetic"}, "notes_on_the_results": {"notes": ["At Ru the calculation gives a contact hyperfine field of zero.", "By Löwdin's projections, Ru's d orbitals hold 7.27 electrons, and dxy + dx²−y² − (dxz + dyz)/2 − dz² is −0.02, with z along the axis of Vzz. These counts move charge from anions to cations, so they compare only between sites with like neighbours, and to about 0.03 electron. A positive imbalance makes Vzz more positive, but uneven p orbitals, which aren't counted, often outweigh it.", "The remaining notes are on the crystal's structure and ground state.", "Only some starts reach its moments, and DFT often gives such a metal moments that the real one lacks, so this one's may not be real."]}, "run_times": {"this_property": ["r²SCAN single point with electric field gradients, 2 runs (12 atoms, spin-polarised): 53 s (576 k-points) and 77 s (1,152 k-points) on 16 vCPUs (AMD EPYC).", "r²SCAN single point (12 atoms, 576 k-points, spin-polarised): 67 s on 16 vCPUs (AMD EPYC).", "Together these used 53 vCPU-minutes."]}}